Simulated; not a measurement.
{"formula": "Mg2SnO4", "space_group": "Imma", "property": "Seebeck coefficient against doping and temperature", "of": {"carriers": "electrons"}, "method": {"name": "Boltzmann equation at a constant relaxation time, on HSE06's bands with spin–orbit coupling, as our own script fitted them to its levels and r²SCAN's", "program": "The DFT code and BoltzTraP2 26.3.1", "known_error": "In our only tests with gaps over 1 eV in r²SCAN, on three oxides and TiCoSb, whose gaps reach 2.2 eV, it fell short of all 14 measured coefficients, typically by a third."}, "notes": ["BoltzTraP2 interpolated the bands from 210 k-points that symmetry leaves distinct, and misses further points near the edges by about 2 meV.", "Each mass is that of one parabolic band with as many electrons and the same conductivity or Seebeck coefficient.", "The values without an axis are for grains of all orientations side by side.", "While one sign of carrier conducts, the coefficient depends on how the relaxation time changes with energy, and not on its length. The second set of values has scattering in proportion to the density of states, which in doped crystals missed measurements by more, nearly always falling short, and sometimes had the wrong sign.", "The highest power factor is sought among the dopings of 10¹⁷ to 10²¹ per cm³ that give the coefficient the carriers' own sign, and leave the Fermi level within 0.5 eV of the gap.", "Doping only moves the Fermi level in the static crystal's bands, which is crude at 10²¹ per cm³. Phonon drag and polarons are left out, and whether the crystal can be so doped or so heated isn't calculated.", "The remaining notes are on the crystal's structure and ground state.", "The gap in r²SCAN is typically 20 to 30% too narrow, by our tests."], "caution": "Some of these results are doubtful; see the notes after them.", "structure": {"cell": {"a": 6.046, "b": 6.216, "c": 8.596}, "sites": [["Mg", "4c", 0.25, 0.25, 0.25], ["Mg", "4e", 0, 0.25, 0.6371], ["Sn", "4a", 0, 0, 0], ["O", "8h", 0, 0.0181, 0.2357], ["O", "8i", 0.2334, 0.25, 0.0037]], "relaxed_in": "r²SCAN", "starting_structure": "a calculated one from the Materials Project"}, "values": {"net_doping_per_cm3": [1e+18, 1e+19, 1e+20, 1e+21], "seebeck_coefficient_microvolt_per_K": {"300 K": [-351, -166, -47, null], "600 K": [-440, -247, -89, null], "900 K": [-494, -298, -125, null]}, "seebeck_coefficient_with_scattering_by_density_of_states_microvolt_per_K": {"300 K": [-302, -127, -28, null], "600 K": [-392, -202, -58, null], "900 K": [-444, -250, -86, null]}, "seebeck_coefficient_by_axis_microvolt_per_K": {"a": {"300 K": [-351, -166, -46, null], "600 K": [-440, -247, -89, null], "900 K": [-493, -298, -124, null]}, "b": {"300 K": [-350, -166, -47, null], "600 K": [-441, -248, -90, null], "900 K": [-494, -299, -126, null]}, "c": {"300 K": [-351, -166, -46, null], "600 K": [-440, -247, -89, null], "900 K": [-494, -298, -125, null]}}, "conductivity_over_relaxation_time_1e18_per_ohm_m_s": {"300 K": [0.085, 0.84, 7.9, null], "600 K": [0.082, 0.82, 7.8, null], "900 K": [0.08, 0.8, 7.6, null]}, "conductivity_over_relaxation_time_by_axis_1e18_per_ohm_m_s": {"a": {"300 K": [0.078, 0.78, 7.2, null], "600 K": [0.076, 0.76, 7.2, null], "900 K": [0.074, 0.74, 7.0, null]}, "b": {"300 K": [0.09, 0.89, 8.4, null], "600 K": [0.087, 0.87, 8.3, null], "900 K": [0.085, 0.85, 8.2, null]}, "c": {"300 K": [0.086, 0.85, 8.0, null], "600 K": [0.084, 0.83, 7.9, null], "900 K": [0.081, 0.81, 7.8, null]}}, "fermi_level_above_the_conduction_band_bottom_eV": {"300 K": [-0.04, 0.04, 0.23, null], "600 K": [-0.13, 0.0, 0.22, null], "900 K": [-0.25, -0.06, 0.2, null]}, "conductivity_mass_in_electron_masses": {"300 K": [0.33, 0.34, 0.36, null], "600 K": [0.34, 0.34, 0.36, null], "900 K": [0.35, 0.35, 0.37, null]}, "seebeck_mass_in_electron_masses": {"300 K": [0.33, 0.33, 0.34, null], "600 K": [0.33, 0.33, 0.34, null], "900 K": [0.33, 0.34, 0.34, null]}, "highest_power_factor_over_relaxation_time_1e10_W_per_m_K2_s": {"300 K": 2.4, "600 K": 6.6, "900 K": 12}, "doping_at_that_power_factor_per_cm3": {"300 K": 2e+19, "600 K": 5e+19, "900 K": 9e+19}, "seebeck_coefficient_at_that_power_factor_microvolt_per_K": {"300 K": -129, "600 K": -131, "900 K": -135}, "gap_of_these_bands_eV": 4.5}, "ground_state": {"method": "r²SCAN", "program": "dft", "energy_above_hull_meV_per_atom": 10, "magnetic_order": "none"}, "notes_on_the_results": {"notes": ["The bands are r²SCAN's, corrected by a fit to HSE06's own levels at 50 k-points. Near the edges the fit misses a point that is left out of it by about 20 meV, on average.", "The bands have a gap of 4.50 eV, against a gap of 3.47 eV in r²SCAN with spin–orbit coupling.", "Within 0.3 eV of their bottom, the conduction bands have minima at Γ (one valley). Near the valence band's top the fit misses one of HSE06's own levels by 56 meV.", "A null Seebeck coefficient at one doping is where the Fermi level would lie over 0.5 eV beyond the gap, which wasn't calculated.", "The remaining notes are on the crystal's structure and ground state.", "The crystal lies 10 meV per atom above another structure of this formula, one from Alexandria in space group P4_122."]}, "run_times": {"this_property": ["r²SCAN+SOC single point with band energies, 6 runs (14 atoms, 4×4×4 k-mesh): from 8 s (bands at 8 k-points) to 24 s (bands at 124 k-points) on 16 vCPUs (AMD EPYC), summing to 78 s.", "Gaussian-process model of a hybrid's correction to the bands, 4 runs: 1 to 2 s each on 4 vCPUs (AMD EPYC), summing to 7 s.", "HSE06+SOC single point with band energies, 3 runs (14 atoms, 3×3×3 k-mesh, light settings): from 56 s (bands at 12 k-points) to 63 s (bands at 18 k-points) on 16 vCPUs (AMD EPYC), summing to 3.0 min.", "BoltzTraP2, band interpolation and Boltzmann transport (14 atoms, 13 bands, 210 irreducible k-points): 7 s on 4 vCPUs (AMD EPYC).", "BoltzTraP2, band interpolation and search for valleys (14 atoms, 13 bands, 210 irreducible k-points): 3 s on 4 vCPUs (AMD EPYC).", "Together these used 70 vCPU-minutes."]}}